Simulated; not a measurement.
{"formula": "Sr4GeN4", "space_group": "C2/c", "property": "dielectric response", "method": {"name": "r²SCAN perturbation theory, at 0 K", "program": "dft", "known_error": "In our tests against measurements, in r²SCAN, electronic permittivities of main-group and closed-shell compounds were typically 4% too high (65 crystals), and static ones under 20 were 4% off (85, mostly measured at room temperature)."}, "notes": ["In our tests on crystals that have gaps under 1.5 eV and no Pb or Bi, the electronic permittivity was up to 40% off.", "The indices and the reflectance, at normal incidence, hold well below the gap and above the vibrations, and the polarisability is by Clausius and Mossotti's relation. A single permittivity is a mean over directions, and the single index and the reflectance follow from the mean electronic permittivity. The principal indices are listed lowest first, and the birefringence is their spread.", "Tensors have x along a and y in the plane of a and b, and a Born tensor is that of the atom at its site's listed position, with a row for each direction of the field. An element's sites are numbered in the structure's order.", "The listed frequencies are harmonic, at Γ and transverse, with each degenerate set given once. Stability away from Γ wasn't calculated.", "The remaining notes are on the crystal's structure and ground state.", "The gap in r²SCAN is typically 20 to 30% too narrow, by our tests."], "caution": "Some of these results are doubtful; see the notes after them.", "structure": {"cell": {"a": 6.715, "b": 11.905, "c": 8.501, "beta": 105.75}, "sites": [["Sr", "8f", 0.1488, 0.1128, 0.4424], ["Sr", "8f", 0.2348, 0.3538, 0.1332], ["Ge", "4e", 0, 0.6247, 0.25], ["N", "8f", 0.0474, 0.27, 0.5921], ["N", "8f", 0.2461, 0.4602, 0.8397]], "relaxed_in": "r²SCAN", "starting_structure": "a calculated one from the Materials Project"}, "values": {"static_permittivity": 16.4, "electronic_permittivity": 5.77, "ionic_permittivity": 10.7, "refractive_index": 2.4, "principal_refractive_indices": [2.365, 2.394, 2.445], "birefringence": 0.08, "reflectance_below_the_gap": 0.17, "electronic_polarisability_Å3_per_formula_unit": 24.0, "static_permittivity_tensor": [[15.2, 0, -1.5], [0, 16.6, 0], [-1.5, 0, 17.5]], "electronic_permittivity_tensor": [[5.65, 0, -0.14], [0, 5.73, 0], [-0.14, 0, 5.91]], "born_charges_e": [{"site": "Sr1", "mean": 2.15, "tensor": [[2.36, 0.04, -0.23], [0.03, 2.14, 0.18], [-0.4, 0.05, 1.93]]}, {"site": "Sr2", "mean": 2.39, "tensor": [[2.11, -0.2, 0.15], [-0.22, 2.44, 0], [0.19, -0.07, 2.64]]}, {"site": "Ge", "mean": 2.75, "tensor": [[2.81, 0, 0.32], [0, 2.79, 0], [0.33, 0, 2.64]]}, {"site": "N1", "mean": -3.0, "tensor": [[-2.87, 0.3, 0.33], [0.21, -3.05, -0.54], [0.2, -0.57, -3.08]]}, {"site": "N2", "mean": -2.91, "tensor": [[-3.0, -0.48, -0.4], [-0.48, -2.92, -0.44], [-0.17, -0.2, -2.82]]}], "infrared_active_frequencies_cm-1": [82, 93, 104, 117, 127, 137, 147, 162, 171, 178, 204, 209, 243, 281, 290, 332, 364, 401, 403, 449, 535, 545, 547, 645], "permittivity_that_each_adds": [0.28, 0.01, 0.13, 0.17, 1.1, 0.7, 0.27, 0.82, 1.24, 0.08, 0.55, 1.42, 0.11, 0.04, 0.02, 0.65, 0.92, 0.01, 0.89, 0.29, 0.29, 0.33, 0.32, 0.02], "other_optical_frequencies_cm-1": [60, 87, 92, 108, 111, 128, 130, 144, 154, 160, 166, 181, 185, 210, 216, 232, 263, 282, 316, 379, 404, 420, 453, 547, 552, 601, 642], "highest_polar_longitudinal_frequency_cm-1": 655}, "ground_state": {"method": "r²SCAN", "program": "dft", "energy_above_hull_meV_per_atom": 24, "magnetic_order": "none"}, "notes_on_the_results": {"notes": ["The k-mesh may be coarse for the vibrations. It wasn't refined further, since a small error in their forces would change the static permittivity by under 4%.", "Of the 10.7 that the ions add to the mean permittivity, 1.42 comes from the vibration at 209 cm⁻¹ (kinetic energy 47% Sr, 28% N and 25% Ge), 1.24 from that at 171 cm⁻¹ (56% N, 22% Sr and 22% Ge) and 1.10 from that at 127 cm⁻¹ (81% Sr and 10% N). The lowest vibration that adds 0.1 or more is at 82 cm⁻¹ (98% Sr), and adds 0.28. The polar vibrations' mean frequency, weighted by what each adds and taken over inverse squares, is 180 cm⁻¹.", "The lowest optical vibration's kinetic energy is 77% Sr and 20% N, and the highest one's 99% N.", "The structure's symmetry forbids piezoelectricity.", "The remaining notes are on the crystal's structure and ground state.", "The crystal lies 24 meV per atom above another structure of this formula, one from OQMD in space group P2_1/c."]}, "run_times": {"this_property": ["r²SCAN DFPT Γ-point phonons, permittivity and Born charges with their ground state (18 atoms, 48 k-points, further k-points of its own for the field's response): 2.0 min on 16 vCPUs (Intel Xeon)."]}}